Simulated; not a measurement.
{"formula": "Cu2Au5Si", "space_group": "Cmcm", "property": "optical response and colour of a metal", "method": {"name": "r²SCAN", "program": "dft", "known_error": "In our tests on 21 metals, its reflectance near 633 nm missed the measured one by 4 percentage points in the median, but by 19 to 28 in copper, TiN and AuAl₂, and in an earlier test by 38 in VN."}, "notes": ["The spectrum is that of independent particles, without local fields or spin–orbit coupling. The free electrons' damping isn't calculated, but taken as 0.1 eV. The transitions between bands are smeared by 0.1 eV, and their lifetimes, which would smooth peaks and dips, are left out.", "A reflectance is a flat surface's at normal incidence, and the colour is that of its mirror reflection in daylight. They and ε are means over polarisations. The film is free-standing and has that mean ε, and the sunlight is AM1.5G. The sphere is far smaller than the wavelength, and a value for a range is a mean over photon energy.", "r²SCAN puts the filled d bands of Cu and Au too high, so any transitions from them begin too low, in a true metal by some tenths of an eV.", "The lowest plasmon is taken as the first energy at which ε₁ rises through zero with an ε₂ under 2, or under 5 if that zero is sharp."], "values": {"unscreened_plasma_energy_of_free_electrons_eV": 4.92, "least_unscreened_plasma_energy_over_polarisations_eV": 4.78, "polarisation_of_plasmon_and_onset": "none, as they are those of the mean ε", "lowest_plasmon_eV": null, "interband_onset_eV": null, "reflectance_percent": {"450 nm": 56, "550 nm": 65, "633 nm": 72, "650 nm": 73}, "permittivity_at_633_nm": {"ε1": -15, "ε2": 16}, "interband_ε2": {"0.5 eV": 109, "0.75 eV": 73, "1 eV": 47, "1.25 eV": 37, "1.5 eV": 31, "2 eV": 15, "3 eV": 9.8, "5 eV": 5.3}, "plasmonic_quality_−ε1/ε2_at_633_nm": 0.91, "colour_CIELAB": {"L*": 85, "a*": 2, "b*": 9, "C*": 9}, "sunlight_absorbed_by_an_opaque_piece_percent": 30, "daylight_through_a_10_nm_film_percent": 29, "width_of_hyperbolic_range_eV": 0.0, "absorption_of_a_small_sphere_in_water_um2_per_um3": {"400 to 700 nm": 20, "700 to 1350 nm": 3.3}, "mean_interband_ε2_from_800_to_2500_nm": 55}, "structure": {"cell": {"a": 4.091, "b": 9.194, "c": 13.341}, "sites": [["Cu", "8f", 0, 0.2485, 0.1544], ["Au", "4c", 0, 0.5199, 0.25], ["Au", "8f", 0, 0.0464, 0.6044], ["Au", "8f", 0, 0.349, 0.5381], ["Si", "4c", 0, 0.7852, 0.25]], "relaxed_in": "r²SCAN", "starting_structure": "a calculated one from the Alexandria database"}, "ground_state": {"method": "r²SCAN", "program": "dft", "energy_above_hull_meV_per_atom": 42, "magnetic_order": "none"}, "notes_on_the_results": {"notes": ["The free electrons' plasma energy is 4.92 eV (4.8 along a, 4.9 along b and 5.1 along c). The mean ε₁ first rises through zero at 5.54 eV, but with an ε₂ of 5.2 that is too damped to count as a plasmon. The mean ε has no plasmon up to 22 eV.", "The mean ε₂ of the transitions between bands is already over 1 at 0.3 eV, the lowest energy that is looked at, so no onset is given.", "At 633 nm, depending on the polarisation, it reflects 68% along a, 73% along b and 74% along c, a contrast of 6 points.", "The absorption of a small sphere of it in water has no strong, clear peak between 0.5 and 5 eV, but rises to 76 μm² per μm³ by 5 eV. The sphere's plasmon needs ε₁ near −3.5 and a small ε₂.", "From 5.34 eV to 6.72 eV, ε₁ is negative for one polarisation and positive for another, and that is the widest of several such stretches. But to count as hyperbolic it has to be larger in size than ε₂ in both, and no such range is 0.05 eV wide. Within that stretch it comes nearest at 5.92 eV, where ε is 0.43 + 5.2i along a, −0.26 + 5.3i along b and 0.50 + 5.0i along c."]}, "run_times": {"this_property": ["r²SCAN single point with independent-particle optics (16 atoms, 288 k-points, 144-point k-mesh for the optics, 215 bands, k·p interpolation between the k-points): 36 s on 16 vCPUs (AMD EPYC)."]}}